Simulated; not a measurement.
{"formula": "Cs2I4O11", "space_group": "P2_1/c", "property": "point defect", "of": {"defect": "Ba on Cs's site", "site": ["Cs", "4e", 0.1247, 0.2459, 0.0606]}, "method": {"name": "HSE06 supercell at one k-point, with the atoms held where r²SCAN left them after a search in PBEsol, and corrected for its size", "program": "VASP 6.6.1, with our DFT code for the band gap and the permittivities, and pydefect 0.10.1 for the correction"}, "notes": ["This Ba has its usual valence at a charge of +1, so at −1 the last electrons may be trapped on the host's atoms beside it. Only the nearest neighbours are listed, so longer bonds may be left out.", "The remaining notes are on the crystal's structure and ground state.", "The gap in r²SCAN is typically 20 to 30% too narrow, by our tests."], "caution": "Some of these results are doubtful; see the notes after them.", "values": {"host_band_gap_eV": 4.33, "stable_charges": [1, -1], "transition_levels": [{"charges": "+1/-1", "above_valence_band_eV": 2.71, "below_conduction_band_eV": 1.62}]}, "structure": {"cell": {"a": 12.818, "b": 7.474, "c": 16.241, "beta": 121.85}, "sites": [["Cs", "4e", 0.1247, 0.2459, 0.0606], ["Cs", "4e", 0.37, 0.2474, 0.4288], ["I", "4e", 0.009, 0.5166, 0.2343], ["I", "4e", 0.2324, 0.7207, 0.731], ["I", "4e", 0.27, 0.7232, 0.4953], ["I", "4e", 0.4929, 0.037, 0.738], ["O", "4e", 0.0613, 0.7455, 0.7202], ["O", "4e", 0.0776, 0.5317, 0.8936], ["O", "4e", 0.1074, 0.1147, 0.2501], ["O", "4e", 0.1583, 0.6781, 0.6033], ["O", "4e", 0.1635, 0.548, 0.4208], ["O", "4e", 0.2371, 0.5387, 0.2347], ["O", "4e", 0.3286, 0.7066, 0.9201], ["O", "4e", 0.3867, 0.1142, 0.2433], ["O", "4e", 0.3975, 0.0349, 0.6078], ["O", "4e", 0.3979, 0.5791, 0.5774], ["O", "4e", 0.4109, 0.7452, 0.7521]], "relaxed_in": "r²SCAN", "starting_structure": "a measured one from the Crystallography Open Database"}, "ground_state": {"method": "r²SCAN", "program": "our DFT code", "energy_above_hull_meV_per_atom": 0, "magnetic_order": "none"}, "notes_on_the_results": {"notes": ["Charges from +1 to −1 were calculated, in a supercell of 136 atoms whose images lie 14.8 Å apart. There, at one mean-value k-point, away from Γ, VASP relaxed 13 defect structures with PBEsol, and then, with r²SCAN, the best at each charge that the defect held. A relaxation stops, often at its first step in the second functional, once it is predicted to gain under 4 meV more in the first or 8 meV in the second, and that gain is counted. One that runs out of steps may have up to 50 meV left. The size correction (after Kumagai and Oba) uses a static permittivity of 9 to 34 by axis. Of two sites it is on the one that is lowest at a charge of +1, by 0.00 eV in PBEsol. Its other charges were started only there, and on another site its levels may differ.", "VASP then ran HSE06 on three of the defect's structures and on the perfect cell, with the atoms held. Those are the states that were stable in r²SCAN or might become so, and the hybrid hasn't tested any other charge. The valence-band top is the perfect cell's highest level, moved by r²SCAN's step from its k-point to the true top, and the gap of 4.3 eV is HSE06's by our DFT code. These values leave out spin–orbit coupling, which narrows the ground state's gap by 0.07 eV.", "As the Fermi level rises through the gap, the defect's charge goes from +1 to −1. (+1/−1) lies 2.71 eV above the valence-band top and 1.62 eV below the conduction-band bottom. It takes more than one electron at once (negative U), and there the charge 0 lies 0.35 eV higher.", "Counting from the valence-band top, the study from r²SCAN's energies, in the same gap, has (+1/−1) at 2.75 eV.", "At a charge of +1, it has 9 O at 2.84 to 3.40 Å, where Cs had 10 O at 3.21 to 3.87 Å (of which 1 O is now 4.14 Å away), and lies 0.3 Å off the site. At a charge of −1, it has 8 O at 2.72 to 3.34 Å, where Cs had 10 O at 3.21 to 3.87 Å (of which 2 O are now 3.47 to 4.24 Å away), and lies 0.3 Å off the site, and one O atom has moved 1.1 Å towards the defect's site.", "HSE06 often makes so wide a gap too narrow, by a few tenths of an eV or, in the widest, by over 2 eV, so levels may lie further from one edge or both than is given, and one just inside the true gap may be missed."], "on_the_method": {"known_error": "Twenty donors' levels were 0.13 eV from measured ones on average, but the eight deeper than 0.1 eV were 0.3 off and the worst 1.2."}}, "run_times": {"this_property": ["Our DFT code, r²SCAN single point (68 atoms, 12 k-points): 31 s on 16 vCPUs (Intel Xeon).", "Our DFT code, HSE06 single point with band energies (68 atoms, 4 k-points, bands at 2 k-points): 6.9 min on 32 vCPUs (Intel Xeon).", "Our DFT code, r²SCAN single point with band energies (68 atoms, 16 k-points, bands at 4 k-points): 35 s on 16 vCPUs (Intel Xeon).", "Our DFT code, r²SCAN DFPT Γ-point phonons, permittivity and Born charges with their ground state (68 atoms, 12 k-points, further k-points of its own for the field's response): 17 min on 16 vCPUs (Intel Xeon).", "pydefect, finite-size charge corrections, 14 runs: 2 to 4 s each on 4 vCPUs (AMD EPYC), summing to 37 s.", "Its runs, timed or not, include those on the perfect crystal, and the semilocal search for the defect's structures."]}}